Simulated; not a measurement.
{"formula": "Zr2Rh3Zn", "space_group": "P-3m1", "property": "optical response and colour of a metal", "method": {"name": "r²SCAN", "program": "dft", "known_error": "In our tests on 21 metals, its reflectance near 633 nm missed the measured one by 4 percentage points in the median, but by 19 to 28 in copper, TiN and AuAl₂, and in an earlier test by 38 in VN."}, "notes": ["The spectrum is that of independent particles, without local fields or spin–orbit coupling. The free electrons' damping isn't calculated, but taken as 0.1 eV. The transitions between bands are smeared by 0.1 eV, and their lifetimes, which would smooth peaks and dips, are left out.", "A reflectance is a flat surface's at normal incidence, and the colour is that of its mirror reflection in daylight. They and ε are means over polarisations. The film is free-standing and has that mean ε, and the sunlight is AM1.5G. The sphere is far smaller than the wavelength, and a value for a range is a mean over photon energy. The dip is the lowest clear local minimum from 390 to 750 nm, and its place is only rough.", "The lowest plasmon is taken as the first energy at which ε₁ rises through zero with an ε₂ under 2, or under 5 if that zero is sharp. The strongest peak of energy loss can lie far higher. Over 8 eV ε₁ often grazes zero, so the plasmon can be many eV wide, and another zero could have counted. Its energy hasn't been tested against measurement."], "structure": {"cell": {"a": 4.51, "c": 11.058}, "sites": [["Zr", "1a", 0, 0, 0], ["Zr", "1b", 0, 0, 0.5], ["Zr", "2d", "1/3", "2/3", 0.1852], ["Rh", "2c", 0, 0, 0.2498], ["Rh", "2d", "1/3", "2/3", 0.4225], ["Rh", "2d", "1/3", "2/3", 0.9201], ["Zn", "2d", "1/3", "2/3", 0.6646]], "relaxed_in": "r²SCAN", "starting_structure": "a calculated one from the Alexandria database"}, "values": {"unscreened_plasma_energy_of_free_electrons_eV": 3.61, "least_unscreened_plasma_energy_over_polarisations_eV": 3.53, "polarisation_of_plasmon_and_onset": "none, as they are those of the mean ε", "lowest_plasmon_eV": 13.25, "interband_onset_eV": null, "reflectance_percent": {"450 nm": 45, "550 nm": 41, "633 nm": 43, "650 nm": 44}, "permittivity_at_633_nm": {"ε1": 4.3, "ε2": 13}, "dip_in_reflectance": {"wavelength_nm": 550, "reflectance_percent": 41}, "interband_ε2": {"0.5 eV": 55, "0.75 eV": 34, "1 eV": 26, "1.25 eV": 22, "1.5 eV": 21, "2 eV": 13, "3 eV": 18, "5 eV": 14}, "colour_CIELAB": {"L*": 71, "a*": 2, "b*": -3, "C*": 4}, "sunlight_absorbed_by_an_opaque_piece_percent": 48, "daylight_through_a_10_nm_film_percent": 31, "width_of_hyperbolic_range_eV": 0.0, "absorption_of_a_small_sphere_in_water_um2_per_um3": {"400 to 700 nm": 11, "700 to 1350 nm": 6.6}, "mean_interband_ε2_from_800_to_2500_nm": 29}, "ground_state": {"method": "r²SCAN", "program": "dft", "energy_above_hull_meV_per_atom": 42, "magnetic_order": "none"}, "notes_on_the_results": {"notes": ["The free electrons' plasma energy is 3.61 eV (3.7 across c and 3.5 along c). The mean ε₁ first rises through zero at 1.29 eV, but with an ε₂ of 23 that is too damped to count as a plasmon. The lowest zero that is sharp, or has little loss, is the plasmon at 13.25 eV.", "Up to 8 eV, the mean ε₂ of the transitions between bands has a local peak of 19 at 4.2 eV. It is already over 1 at 0.3 eV, the lowest energy that is looked at, so no onset is given. A clear window, in which it stays under 1 just above the plasmon, is looked for only where the plasmon lies under 5 eV.", "At 633 nm, depending on the polarisation, it reflects 42% across c and 44% along c, a contrast of 2 points.", "The absorption of a small sphere of it in water has no strong, clear peak between 0.5 and 5 eV, but rises to 39 μm² per μm³ by 5 eV. The sphere's plasmon needs ε₁ near −3.5 and a small ε₂.", "From 1.15 eV to 1.44 eV, ε₁ is negative for one polarisation and positive for another, and that is the widest of several such stretches. But to count as hyperbolic it has to be larger in size than ε₂ in both, and no such range is 0.05 eV wide. Within that stretch it comes nearest at 1.26 eV, where ε is −1.6 + 22i across c and 1.9 + 26i along c."]}, "run_times": {"this_property": ["r²SCAN single point with independent-particle optics (12 atoms, 400 k-points, 198 bands, k·p interpolation between the k-points): 2.1 min on 4 vCPUs (AMD EPYC)."]}}